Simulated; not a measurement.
{"formula": "Tl3Cd2MnCl9", "space_group": "P-3m1", "property": "refractive index and optical absorption", "method": {"name": "r²SCAN+U+rVV10 by independent particles, moved to HSE06's gap, without excitons, local fields, phonons or spin–orbit coupling", "program": "dft", "known_error": "We have no test on magnets, and in our tests on 54 other crystals with direct gaps over 1.2 eV, it missed the refractive index measured below the gap by 3% on average."}, "notes": ["In a magnet one shift for all transitions is crude, and those within an ion's own shell, which colour many such crystals, are missing. If p, d or f levels of Tl form a band edge, spin–orbit coupling mixes them, which can brighten a weak or forbidden transition, though not one that parity forbids, and can shrink the spread between polarisations.", "The onsets share the error of HSE06's gap. In our tests on 44 magnetic insulators of 3d metals, HSE06 missed the measured gap, mostly an edge of absorption, by 0.7 eV on average, and was usually too wide.", "The remaining notes are on the crystal's structure and ground state.", "In our tests on five chlorides and bromides, the gap in r²SCAN with a U was up to 1.5 eV too narrow.", "r²SCAN+U+rVV10 can choose the wrong magnetic order, or give one to a crystal that really has none."], "caution": "Some of these results are doubtful; see the notes after them.", "values": {"refractive_index_at_long_wavelengths": 1.95, "electronic_permittivity": 3.8, "refractive_index_at_589_nm": 2.0, "birefringence_at_long_wavelengths": 0.001, "birefringence_at_589_nm": 0.001, "abbe_number": 27, "onset_of_direct_absorption_at_1_per_μm_eV": 4.54, "onset_above_band_gap_eV": 1.37, "onset_of_direct_absorption_at_10_per_μm_eV": 5.24, "direct_absorption_at_589_nm_per_μm": 0, "efficiency_of_an_ideal_solar_cell_0.5_μm_thick_by_direct_absorption_percent": 0.1}, "structure": {"cell": {"a": 7.204, "c": 8.822}, "sites": [["Tl", "1a", 0, 0, 0], ["Tl", "2d", "1/3", "2/3", 0.3296], ["Cd", "2d", "1/3", "2/3", 0.8276], ["Mn", "1b", 0, 0, 0.5], ["Cl", "3e", 0.5, 0, 0], ["Cl", "6i", 0.1633, 0.8367, 0.6628]], "relaxed_in": "r²SCAN+U+rVV10 (U = 1.7 eV on Mn)", "starting_structure": "a calculated one from the Alexandria database"}, "ground_state": {"method": "r²SCAN+U+rVV10", "program": "dft", "energy_above_hull_meV_per_atom": 43, "magnetic_order": "antiferromagnetic"}, "notes_on_the_results": {"notes": ["Every transition is moved up by 0.71 eV, which makes the least direct gap 3.48 eV, as in HSE06. The band gap in HSE06 is 3.17 eV, and without phonons nothing is absorbed between the two.", "The transition across r²SCAN+U+rVV10's least direct gap is forbidden or nearly so: its Kane energy 2|p|²/m is under 0.01 eV. The first transition at that point whose mean Kane energy is 1 eV or more lies 1.33 eV higher.", "Direct absorption that is under 1 per μm, but can still matter in a thick piece, begins at the least direct gap of 3.48 eV.", "Some polarisation reaches 1 per μm at 4.47 eV, and at 4.62 eV all of them do, a spread of 0.15 eV. By axis, it is first reached at 4.52 eV across c and 4.59 eV along c.", "Up to 10 eV, the mean ε₂, smoothed by 0.1 eV, has peaks of 6.7 at 6.3 eV and 7.1 at 7.0 eV.", "Sunlight (AM1.5G) offers 1.1 mA/cm² above the band gap of 3.17 eV, of which a film 500 nm thick on a mirror, with no reflection at its front, absorbs 0.0 by direct transitions. With only the radiative loss of a perfect absorber with that gap, a film's efficiency would be 0.1%. With so indirect a gap a real film also absorbs with a phonon's help, as silicon does, and could be far more efficient.", "The order of its spins splits polarisations that the given structure makes alike, so the spread of the onsets is unsure, and the birefringence may owe something to that order."]}, "run_times": {"this_property": ["HSE06 single point with band energies (30 atoms, 12 k-points, bands at 4 k-points, spin-polarised): 1.8 min on 32 vCPUs (Intel Xeon).", "r²SCAN+U+rVV10 single point with independent-particle optics (30 atoms, 72 k-points, 309 bands, k·p interpolation between the k-points, spin-polarised): 6.0 min on 16 vCPUs (Intel Xeon).", "r²SCAN+U+rVV10 single point with independent-particle optics (30 atoms, 72 k-points, 1 k-point for the optics, 72 empty bands, spin-polarised): 2.2 min on 16 vCPUs (Intel Xeon).", "Together these used 3.1 vCPU-hours."]}}